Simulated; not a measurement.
{"formula": "Co6RhPt", "space_group": "P-6m2", "property": "Bader charges", "method": {"name": "r²SCAN, with Bader's analysis of the density", "program": "our DFT code", "known_error": "In our tests on over 100 crystals, our DFT code's and VASP's mean charges of an element differed by 0.01 e in the median, and by about 0.3 e at most, in perchlorates, where our DFT code's match a calculation with all the electrons."}, "notes": ["A Bader charge is not an oxidation state: in a salt it's usually smaller, and in an alloy it also counts how the atoms share the space.", "Our own script averages the atoms' charges, and gives any maximum of the density on a bond between two like atoms of a non-metal or metalloid to those atoms.", "Electrons between the atoms, as in an electride, count as an atom's unless the density has a maximum there.", "The values leave out spin–orbit coupling.", "The remaining notes are on the crystal's structure and ground state.", "r²SCAN puts the magnetic metals Cr, Fe and Co too low in energy beside many of their compounds, so one that has been made can seem unstable, most of all where that element is among its competing phases.", "The magnetic orders were compared without spin–orbit coupling, which is strong on Rh, and can change which is lowest.", "r²SCAN can give a metal moments that are too large, or that the real one lacks, and can choose the wrong order."], "structure": {"cell": {"a": 5.166, "c": 4.09}, "sites": [["Co", "3j", 0.5085, 0.4915, 0], ["Co", "3k", 0.8261, 0.1739, 0.5], ["Rh", "1a", 0, 0, 0], ["Pt", "1d", "1/3", "2/3", 0.5]], "relaxed_in": "r²SCAN", "starting_structure": "a calculated one from the Alexandria database"}, "values": {"mean_charges_e": {"Co": 0.24, "Rh": -0.53, "Pt": -0.91}, "mean_basin_volumes_Å3": {"Co": 10.3, "Rh": 15.3, "Pt": 17.3}}, "ground_state": {"method": "r²SCAN", "program": "our DFT code", "energy_above_hull_meV_per_atom": 17, "magnetic_order": "ferromagnetic"}, "run_times": {"this_property": ["Our DFT code, r²SCAN single point with Bader charges (8 atoms, 1,200 k-points, spin-polarised): 2.1 min on 4 vCPUs (AMD EPYC)."]}}